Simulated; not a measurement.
{"formula": "Na3B3O5(OH)2", "space_group": "Pnma", "property": "phonon spectrum", "method": {"name": "harmonic phonons by finite displacements in r²SCAN", "program": "The DFT code for the forces and phonopy 4.13 for the interpolation, with our own scripts for the force constants and sums", "known_error": "In our tests of r²SCAN on insulators without moments, the highest optical frequency at Γ, without any longitudinal shift, was typically 1.3% from the measured one (91 crystals) and the entropy at 298 K 1.2% (62), with nine in ten within about 6 and 4%, but one soft polar mode was 30% too low."}, "notes": ["The force constants are from frozen waves at 8 distinct wavevectors, on a superlattice that is at least 14 Å across.", "The LO–TO splitting is from Born charges and ε∞ found by perturbation theory with r²SCAN.", "The optical frequencies at Γ are without the shift of the longitudinal modes.", "The sums over the modes are given whether or not the crystal survives to each temperature, and leave out anharmonicity and thermal expansion.", "An instability between the calculated wavevectors could be missed, as could a weak one to a uniform strain.", "The Debye temperature is that of a Debye spectrum with the same mean frequency, and can lie far from the usual one, which rests on the sound waves.", "The dispersion's lines are in the reciprocal axes of the conventional cell, and run from Γ up to the wave that doubles the primitive cell. A point with * is interpolated, which is least sure for the lowest branches, and can make a real mode imaginary. At ζ = 0 the longitudinal modes have their shift for that direction. Only the lowest and the highest modes are listed, and … stands for the rest.", "Wavevectors q are in the reciprocal axes of the conventional cell.", "The remaining notes are on the crystal's structure and ground state.", "The gap in r²SCAN is typically 20 to 30% too narrow, by our tests."], "structure": {"cell": {"a": 8.862, "b": 7.11, "c": 9.53}, "sites": [["Na", "4c", 0.0368, 0.25, 0.1696], ["Na", "8d", 0.2285, 0.5022, 0.8031], ["H", "8d", 0.0844, 0.6208, 0.1081], ["B", "4c", 0.1773, 0.25, 0.5196], ["B", "4c", 0.4047, 0.25, 0.0426], ["B", "4c", 0.4857, 0.25, 0.7845], ["O", "4c", 0.061, 0.25, 0.4201], ["O", "4c", 0.1395, 0.25, 0.6597], ["O", "4c", 0.3008, 0.25, 0.1421], ["O", "4c", 0.3211, 0.25, 0.4755], ["O", "4c", 0.3733, 0.25, 0.8994], ["O", "8d", 0.0338, 0.5806, 0.195]], "relaxed_in": "r²SCAN", "starting_structure": "a measured one from the Crystallography Open Database"}, "values": {"has_imaginary_modes": false, "highest_frequency_cm-1": 3421, "optical_frequencies_at_gamma_cm-1": [48, 82, 99, 101, 106, 108, 114, 119, 121, 126, 128, 131, 132, 133, 140, 144, 144, 146, 147, 154, 157, 158, 159, 164, 167, 167, 170, 176, 176, 180, 181, 185, 187, 188, 191, 198, 199, 202, 202, 203, 205, 208, 209, 213, 215, 215, 217, 219, 219, 222, 230, 230, 235, 236, 238, 239, 241, 242, 242, 242, 246, 259, 260, 261, 272, 276, 290, 291, 304, 355, 363, 364, 370, 381, 382, 386, 387, 389, 391, 393, 399, 421, 422, 423, 425, 474, 477, 479, 482, 524, 532, 538, 538, 542, 542, 543, 545, 621, 621, 623, 626, 641, 646, 649, 651, 689, 690, 706, 706, 709, 711, 740, 740, 753, 753, 753, 754, 805, 806, 817, 817, 851, 855, 859, 863, 887, 913, 915, 917, 932, 933, 935, 936, 936, 941, 951, 955, 993, 995, 998, 1035, 1044, 1045, 1060, 1068, 1153, 1172, 1174, 1212, 1213, 1214, 1245, 1246, 1278, 1291, 1292, 1321, 1362, 1368, 1401, 1420, 1432, 1434, 1437, 1442, 1473, 1483, 1493, 1503, 3284, 3285, 3285, 3286, 3369, 3385, 3391, 3396], "highest_longitudinal_frequency_at_gamma_cm-1": 3421, "frequencies_at_zone_boundary_cm-1": {"q = (0, 0, 1/2)": [31, 31, 64, 64, 98, 98, 106, 106, 111, 111, 125, 125, 128, 128, 136, 136, 138, 138, 140, 140, 145, 145, 146, 146, 158, 158, 159, 159, 167, 167, 177, 177, 182, 182, 183, 183, 192, 192, 194, 194, 199, 199, 202, 202, 209, 209, 210, 210, 219, 219, 220, 220, 225, 225, 235, 235, 237, 237, 240, 240, 242, 242, 261, 261, 267, 267, 269, 269, 279, 279, 300, 300, 357, 357, 363, 363, 381, 381, 392, 392, 396, 396, 396, 396, 416, 416, 434, 434, 475, 475, 482, 482, 525, 525, 538, 538, 542, 542, 547, 547, 622, 622, 624, 624, 644, 644, 650, 650, 689, 689, 706, 706, 710, 710, 740, 740, 753, 753, 754, 754, 806, 806, 817, 817, 856, 856, 862, 862, 903, 903, 919, 919, 932, 932, 936, 936, 939, 939, 954, 954, 993, 993, 1033, 1033, 1045, 1045, 1064, 1064, 1160, 1160, 1196, 1196, 1212, 1212, 1245, 1245, 1286, 1286, 1331, 1331, 1372, 1372, 1397, 1397, 1436, 1436, 1445, 1445, 1488, 1488, 1512, 1512, 3285, 3285, 3286, 3286, 3374, 3374, 3412, 3412], "q = (0, 1/2, 0)": [55, 55, 71, 71, 102, 102, 107, 107, 115, 115, 116, 116, 125, 125, 127, 127, 136, 136, 144, 144, 148, 148, 159, 159, 162, 162, 171, 171, 172, 172, 179, 179, 181, 181, 184, 184, 192, 192, 195, 195, 199, 199, 201, 201, 212, 212, 218, 218, 225, 225, 226, 226, 233, 233, 236, 236, 237, 237, 245, 245, 251, 251, 253, 253, 256, 256, 257, 257, 271, 271, 286, 286, 360, 360, 366, 366, 381, 381, 387, 387, 389, 389, 396, 396, 422, 422, 425, 425, 476, 476, 480, 480, 528, 528, 539, 539, 542, 542, 547, 547, 621, 621, 624, 624, 644, 644, 651, 651, 699, 699, 700, 700, 726, 726, 732, 732, 753, 753, 753, 753, 811, 811, 812, 812, 851, 851, 860, 860, 903, 903, 913, 913, 935, 935, 939, 939, 949, 949, 952, 952, 993, 993, 1012, 1012, 1044, 1044, 1059, 1059, 1162, 1162, 1190, 1190, 1235, 1235, 1248, 1248, 1286, 1286, 1308, 1308, 1364, 1364, 1410, 1410, 1431, 1431, 1437, 1437, 1480, 1480, 1489, 1489, 3285, 3285, 3289, 3289, 3381, 3381, 3386, 3386], "q = (1/2, 0, 1/2)": [60, 60, 75, 75, 83, 83, 109, 109, 114, 114, 117, 117, 125, 125, 130, 130, 140, 140, 148, 148, 150, 150, 156, 156, 162, 162, 164, 164, 166, 166, 177, 177, 181, 181, 189, 189, 193, 193, 195, 195, 197, 197, 197, 197, 206, 206, 213, 213, 221, 221, 221, 221, 222, 222, 226, 226, 241, 241, 241, 241, 244, 244, 246, 246, 264, 264, 264, 264, 283, 283, 296, 296, 361, 361, 364, 364, 387, 387, 391, 391, 393, 393, 396, 396, 418, 418, 423, 423, 478, 478, 480, 480, 535, 535, 538, 538, 540, 540, 542, 542, 623, 623, 625, 625, 647, 647, 647, 647, 689, 689, 706, 706, 712, 712, 738, 738, 753, 753, 753, 753, 807, 807, 816, 816, 856, 856, 861, 861, 898, 898, 914, 914, 933, 933, 935, 935, 948, 948, 951, 951, 1009, 1009, 1011, 1011, 1053, 1053, 1057, 1057, 1162, 1162, 1199, 1199, 1212, 1212, 1246, 1246, 1285, 1285, 1313, 1313, 1388, 1388, 1405, 1405, 1443, 1443, 1447, 1447, 1487, 1487, 1503, 1503, 3285, 3285, 3286, 3286, 3374, 3374, 3409, 3409], "q = (1/2, 0, 0)": [61, 61, 73, 73, 74, 74, 100, 100, 107, 107, 126, 126, 130, 130, 131, 131, 139, 139, 147, 147, 148, 148, 151, 151, 160, 160, 165, 165, 169, 169, 178, 178, 183, 183, 185, 185, 189, 189, 195, 195, 201, 201, 203, 203, 207, 207, 210, 210, 215, 215, 223, 223, 223, 223, 225, 225, 237, 237, 238, 238, 243, 243, 254, 254, 265, 265, 274, 274, 282, 282, 297, 297, 361, 361, 367, 367, 387, 387, 388, 388, 391, 391, 392, 392, 419, 419, 425, 425, 478, 478, 479, 479, 534, 534, 538, 538, 539, 539, 542, 542, 622, 622, 625, 625, 647, 647, 648, 648, 689, 689, 706, 706, 712, 712, 738, 738, 753, 753, 753, 753, 807, 807, 816, 816, 856, 856, 860, 860, 894, 894, 915, 915, 934, 934, 934, 934, 949, 949, 958, 958, 994, 994, 1017, 1017, 1052, 1052, 1058, 1058, 1162, 1162, 1212, 1212, 1218, 1218, 1245, 1245, 1284, 1284, 1308, 1308, 1386, 1386, 1418, 1418, 1438, 1438, 1458, 1458, 1477, 1477, 1498, 1498, 3285, 3285, 3286, 3286, 3374, 3374, 3404, 3404], "q = (0, 1/2, 1/2)": [69, 69, 89, 89, 94, 94, 113, 113, 113, 113, 122, 122, 128, 128, 131, 131, 138, 138, 141, 141, 146, 146, 155, 155, 159, 159, 165, 165, 175, 175, 177, 177, 179, 179, 188, 188, 194, 194, 195, 195, 200, 200, 202, 202, 211, 211, 211, 211, 221, 221, 227, 227, 228, 228, 232, 232, 243, 243, 246, 246, 247, 247, 257, 257, 258, 258, 262, 262, 262, 262, 289, 289, 355, 355, 363, 363, 381, 381, 392, 392, 395, 395, 397, 397, 417, 417, 432, 432, 475, 475, 482, 482, 525, 525, 541, 541, 542, 542, 547, 547, 622, 622, 623, 623, 645, 645, 651, 651, 699, 699, 700, 700, 727, 727, 732, 732, 753, 753, 754, 754, 810, 810, 812, 812, 855, 855, 858, 858, 903, 903, 913, 913, 934, 934, 939, 939, 943, 943, 954, 954, 992, 992, 1015, 1015, 1044, 1044, 1060, 1060, 1168, 1168, 1183, 1183, 1236, 1236, 1236, 1236, 1303, 1303, 1308, 1308, 1373, 1373, 1395, 1395, 1437, 1437, 1442, 1442, 1487, 1487, 1487, 1487, 3285, 3285, 3288, 3288, 3379, 3379, 3392, 3392], "q = (1/2, 1/2, 0)": [83, 83, 83, 83, 99, 99, 99, 99, 117, 117, 117, 117, 134, 134, 134, 134, 137, 137, 137, 137, 142, 142, 142, 142, 168, 168, 168, 168, 179, 179, 179, 179, 188, 188, 188, 188, 198, 198, 198, 198, 206, 206, 206, 206, 211, 211, 211, 211, 217, 217, 217, 217, 228, 228, 228, 228, 239, 239, 239, 239, 250, 250, 250, 250, 265, 265, 265, 265, 271, 271, 271, 271, 364, 364, 364, 364, 389, 389, 389, 389, 390, 390, 390, 390, 422, 422, 422, 422, 479, 479, 479, 479, 536, 536, 536, 536, 542, 542, 542, 542, 624, 624, 624, 624, 648, 648, 648, 648, 700, 700, 700, 700, 727, 727, 727, 727, 753, 753, 753, 753, 813, 813, 813, 813, 857, 857, 857, 857, 904, 904, 904, 904, 938, 938, 938, 938, 951, 951, 951, 951, 1003, 1003, 1003, 1003, 1053, 1053, 1053, 1053, 1178, 1178, 1178, 1178, 1239, 1239, 1239, 1239, 1297, 1297, 1297, 1297, 1398, 1398, 1398, 1398, 1439, 1439, 1439, 1439, 1482, 1482, 1482, 1482, 3287, 3287, 3287, 3287, 3384, 3384, 3384, 3384], "q = (1/2, 1/2, 1/2)": [90, 90, 90, 90, 104, 104, 104, 104, 117, 117, 117, 117, 126, 126, 126, 126, 139, 139, 139, 139, 149, 149, 149, 149, 164, 164, 164, 164, 178, 178, 178, 178, 186, 186, 186, 186, 199, 199, 199, 199, 204, 204, 204, 204, 215, 215, 215, 215, 217, 217, 217, 217, 225, 225, 225, 225, 239, 239, 239, 239, 249, 249, 249, 249, 259, 259, 259, 259, 275, 275, 275, 275, 363, 363, 363, 363, 388, 388, 388, 388, 395, 395, 395, 395, 421, 421, 421, 421, 479, 479, 479, 479, 538, 538, 538, 538, 541, 541, 541, 541, 624, 624, 624, 624, 648, 648, 648, 648, 700, 700, 700, 700, 727, 727, 727, 727, 753, 753, 753, 753, 813, 813, 813, 813, 857, 857, 857, 857, 905, 905, 905, 905, 938, 938, 938, 938, 949, 949, 949, 949, 1005, 1005, 1005, 1005, 1053, 1053, 1053, 1053, 1174, 1174, 1174, 1174, 1234, 1234, 1234, 1234, 1301, 1301, 1301, 1301, 1395, 1395, 1395, 1395, 1444, 1444, 1444, 1444, 1483, 1483, 1483, 1483, 3287, 3287, 3287, 3287, 3386, 3386, 3386, 3386]}, "dispersion_cm-1": {"(ζ, 0, 0)": {"ζ = 0": [0, 0, 0, 48, 82, 99, 101, 106, 108, 114, 119, 121, 125, 130, 131, 132, 133, "…", 3286, 3369, 3385, 3391, 3413], "ζ = 1/4*": [30, 38, 56, 63, 87, 90, 94, 96, 109, 110, 115, 123, 129, 131, 131, "…", 3286, 3370, 3380, 3396, 3410], "ζ = 1/2": [61, 61, 73, 73, 74, 74, 100, 100, 107, 107, 126, 126, 130, 130, 131, 131, 139, 139, 147, 147, 148, 148, 151, 151, 160, 160, 165, 165, 169, 169, "…", 1498, 1498, 3285, 3285, 3286, 3286, 3375, 3375, 3404, 3404]}, "(0, ζ, 0)": {"ζ = 0": [0, 0, 0, 48, 82, 99, 101, 106, 108, 114, 119, 121, 125, 128, 132, 132, 133, "…", 3292, 3369, 3385, 3391, 3396], "ζ = 1/4*": [24, 37, 65, 83, 89, 91, 95, 101, 112, 113, 115, 118, 118, 132, 133, "…", 3291, 3372, 3385, 3389, 3391], "ζ = 1/2": [55, 55, 71, 71, 102, 102, 107, 107, 115, 115, 116, 116, 125, 125, 127, 127, 136, 136, 144, 144, 148, 148, 159, 159, 162, 162, 171, 171, 172, 172, "…", 1489, 1489, 3285, 3285, 3289, 3289, 3381, 3381, 3386, 3386]}, "(0, 0, ζ)": {"ζ = 0": [0, 0, 0, 48, 82, 99, 101, 106, 108, 114, 119, 121, 125, 128, 131, 132, 133, "…", 3286, 3369, 3385, 3396, 3421], "ζ = 1/4*": [16, 34, 43, 59, 88, 90, 103, 105, 108, 115, 121, 123, 128, 131, 132, "…", 3286, 3370, 3380, 3403, 3419], "ζ = 1/2": [31, 31, 64, 64, 98, 98, 106, 106, 111, 111, 125, 125, 128, 128, 136, 136, 138, 138, 141, 141, 145, 145, 146, 146, 158, 158, 159, 159, 167, 167, "…", 1512, 1512, 3285, 3285, 3286, 3286, 3374, 3374, 3412, 3412]}}, "density_of_states": {"bin_width_cm-1": 200, "percent_of_modes": [23, 24, 9, 11, 12, 6, 6, 5, 0, 0, 0, 0, 0, 0, 0, 0, 4, 0]}, "mean_frequency_cm-1": 691, "mean_frequency_by_element_cm-1": {"Na": 200, "H": 1746, "B": 893, "O": 515}, "debye_temperature_of_the_mean_frequency_K": 1327, "widest_gap_cm-1": 1764, "branch_groups": [{"branches": 72, "range_cm-1": [0, 308], "kinetic_energy_percent": {"Na": 49, "O": 44}}, {"branches": 4, "range_cm-1": [354, 370], "kinetic_energy_percent": {"O": 92}}, {"branches": 8, "range_cm-1": [381, 399], "kinetic_energy_percent": {"O": 92}}, {"branches": 4, "range_cm-1": [416, 435], "kinetic_energy_percent": {"O": 91}}, {"branches": 4, "range_cm-1": [474, 482], "kinetic_energy_percent": {"O": 80, "B": 19}}, {"branches": 8, "range_cm-1": [524, 547], "kinetic_energy_percent": {"O": 84, "B": 14}}, {"branches": 4, "range_cm-1": [621, 627], "kinetic_energy_percent": {"O": 63, "B": 35}}, {"branches": 4, "range_cm-1": [641, 652], "kinetic_energy_percent": {"O": 83, "B": 11}}, {"branches": 8, "range_cm-1": [688, 741], "kinetic_energy_percent": {"B": 75, "O": 19}}, {"branches": 4, "range_cm-1": [753, 754], "kinetic_energy_percent": {"O": 97}}, {"branches": 4, "range_cm-1": [805, 817], "kinetic_energy_percent": {"H": 86}}, {"branches": 4, "range_cm-1": [851, 863], "kinetic_energy_percent": {"O": 64, "B": 23, "H": 13}}, {"branches": 4, "range_cm-1": [887, 920], "kinetic_energy_percent": {"H": 57, "O": 23, "B": 21}}, {"branches": 8, "range_cm-1": [932, 963], "kinetic_energy_percent": {"B": 51, "O": 33, "H": 16}}, {"branches": 4, "range_cm-1": [991, 1035], "kinetic_energy_percent": {"O": 48, "B": 46}}, {"branches": 4, "range_cm-1": [1044, 1068], "kinetic_energy_percent": {"O": 62, "B": 32}}, {"branches": 8, "range_cm-1": [1153, 1250], "kinetic_energy_percent": {"H": 41, "B": 36, "O": 23}}, {"branches": 4, "range_cm-1": [1278, 1341], "kinetic_energy_percent": {"B": 67, "O": 31}}, {"branches": 4, "range_cm-1": [1362, 1420], "kinetic_energy_percent": {"B": 53, "H": 25, "O": 22}}, {"branches": 8, "range_cm-1": [1431, 1520], "kinetic_energy_percent": {"B": 50, "H": 31, "O": 19}}, {"branches": 4, "range_cm-1": [3284, 3292], "kinetic_energy_percent": {"H": 94}}, {"branches": 4, "range_cm-1": [3369, 3421], "kinetic_energy_percent": {"H": 94}}], "zero_point_energy_meV_per_atom": 128.6, "vibrational_free_energy_meV_per_atom": {"50 K": 128, "100 K": 127, "200 K": 121, "298 K": 108, "600 K": 43, "1000 K": -90}, "vibrational_entropy_J_per_K_mol_atoms": {"50 K": 0.8, "100 K": 3.5, "200 K": 9.4, "298 K": 14.5, "600 K": 26.5, "1000 K": 37.2}, "isochoric_heat_capacity_J_per_K_mol_atoms": {"50 K": 2.0, "100 K": 6.1, "200 K": 11.1, "298 K": 14.3, "600 K": 19.7, "1000 K": 22.2}, "isochoric_specific_heat_at_298_K_J_per_g_K": 0.996, "mean_on_site_force_constant_N_per_m": {"Na": 60, "H": 253, "B": 612, "O": 407}, "rms_displacement_along_one_axis_at_298_K_Å": {"Na": 0.115, "H": 0.147, "B": 0.093, "O": 0.107}, "rms_displacement_along_one_axis_at_0_K_Å": {"Na": 0.065, "H": 0.123, "B": 0.055, "O": 0.061}, "rms_displacement_by_axis_at_298_K_Å": {"Na": {"a": 0.108, "b": 0.113, "c": 0.122}, "H": {"a": 0.158, "b": 0.154, "c": 0.127}, "B": {"a": 0.086, "b": 0.106, "c": 0.084}, "O": {"a": 0.094, "b": 0.131, "c": 0.092}}}, "ground_state": {"method": "r²SCAN", "program": "dft", "energy_above_hull_meV_per_atom": 0, "magnetic_order": "none"}, "notes_on_the_results": {"notes": ["The zone's boundary is listed only where a wave doubles the cell. The softest mode there has 55% of its kinetic energy on O, 33% on Na and 11% on B, and moves the atoms mostly along b."]}, "run_times": {"this_property": ["r²SCAN single point (60 atoms, 16 k-points): 22 s on 4 vCPUs (AMD EPYC).", "r²SCAN single point, 227 runs: from 7 s (60 atoms, 16 k-points) to 56 s (120 atoms, 8 k-points) on 16 vCPUs, summing to 73 min.", "r²SCAN DFPT permittivity and Born charges with their ground state (60 atoms, 16 k-points, further k-points of its own for the field's response): 30 s on 16 vCPUs (AMD EPYC).", "phonopy, phonon spectrum and thermal properties from given force constants (60 atoms): 17 s on 4 vCPUs (AMD EPYC).", "phonopy, phonon density of states from given force constants (60 atoms): 6 s on 4 vCPUs (AMD EPYC).", "phonopy, phonon dispersion from given force constants (60 atoms): 3 s on 4 vCPUs (AMD EPYC).", "Together these used 20 vCPU-hours."]}}